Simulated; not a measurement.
{"formula": "Rb2TlCeCl6", "space_group": "P2_1/c", "property": "relaxed structure and formation energy", "method": {"name": "r²SCAN+U (U = 1 eV on Ce)", "program": "dft", "known_error": "On oxides and halides of Ce and uranium in our tests, it missed measured formation enthalpies by 0.04 eV per atom on average."}, "notes": ["A learned potential took the relaxation's first steps, and DFT finished it. No distortion of lower symmetry was looked for, except any that an order of spins or orbitals brings, so the crystal may be unstable against one.", "The values with spin–orbit coupling rest on a further run, with no atom moved and the spins started along c. All the others leave it out.", "The hull is built from a list of measured and predicted phases of these elements, in the same method. Most of those were relaxed by a learned potential and then loosely by DFT, which in a few left the potential's cell as it was.", "The energies of the metals with a U, and of O₂, F₂ and Cl₂, each have a shift that is fitted to measured formation enthalpies.", "A label such as Cl1 counts that element's sites, in the structure's order.", "The formation energy is relative to bcc Rb, hcp Tl, Ce's fitted energy and Cl₂'s fitted energy.", "Our list of phases has no other structure of this formula, so none was compared.", "The electrons with a U may settle in several states, and this is the lowest that a search found in this cell. The moment on Ce is the spin alone, without the orbital moment, which opposes the spin and is usually larger.", "The formation energy isn't corrected for spin–orbit coupling.", "In our tests on UO₂, CeO₂ and CeF₃, the gap in r²SCAN+U was about 1 to 3 eV too narrow (against the measured gaps in Chen and Kaltsoyannis, J. Phys. Chem. C 126, 11426, 2022; Lukens et al., Chemical Science, 2023; and Itoh et al., Journal of Luminescence, 2009).", "r²SCAN+U can choose the wrong magnetic order, or give one to a crystal that really has none."], "caution": "Some of these results are doubtful; see the notes after them.", "structure": {"cell": {"a": 7.696, "b": 8.279, "c": 13.132, "beta": 123.17}, "sites": [["Rb", "4e", 0.2121, 0.077, 0.7435], ["Tl", "2a", 0, 0, 0], ["Ce", "2d", 0.5, 0, 0.5], ["Cl", "4e", 0.1557, 0.1775, 0.4474], ["Cl", "4e", 0.2578, 0.7222, 0.4276], ["Cl", "4e", 0.3941, 0.0548, 0.2652]], "relaxed_in": "r²SCAN+U (U = 1 eV on Ce)", "before_relaxation": {"source": "a calculated one from the Alexandria database", "space_group": "P2_1/c", "cell": {"a": 7.823, "b": 8.283, "c": 13.57, "beta": 124.22}, "sites": [["Rb", "4e", 0.2199, 0.0705, 0.7461], ["Tl", "2a", 0, 0, 0], ["Ce", "2d", 0.5, 0, 0.5], ["Cl", "4e", 0.1595, 0.1814, 0.4442], ["Cl", "4e", 0.2571, 0.7234, 0.4299], ["Cl", "4e", 0.3913, 0.0505, 0.2697]]}}, "values": {"formation_energy_eV_per_atom": -2.229, "energy_above_hull_meV_per_atom": 27, "band_gap_eV": 2.14, "gap_is_direct": true, "least_direct_gap_eV": 2.14, "density_g_per_cm3": 3.45, "volume_Å3_per_atom": 35.02, "magnetic_order": "ferromagnetic", "kind_of_order_is_decided_in_this_method": false, "net_moment_μB_per_formula_unit": 1.0, "band_gap_with_spin_orbit_eV": 2.06, "dimensions_of_bonding": 3, "is_polar": false, "nearest_neighbours_Å": {"Ce–Cl": 2.76, "Tl–Cl": 3.15, "Rb–Cl": 3.28}, "neighbours": {"Rb": "7 Cl at 3.28 to 3.76 Å [1 more Cl at 4.18 Å]", "Tl": "6 Cl (2 at 3.15, 2 at 3.16 and 2 at 3.21 Å) [TlCl₆ octahedron, angles 82 to 98°]", "Ce": "6 Cl (2 at 2.76, 2 at 2.77 and 2 at 2.78 Å) [CeCl₆ octahedron]", "Cl1": "1 Ce at 2.77 Å, 1 Tl at 3.15 Å and 3 Rb (1 at 3.31, 1 at 3.57 and 1 at 3.76 Å)", "Cl2": "1 Ce at 2.78 Å, 1 Tl at 3.21 Å and 2 Rb at 3.34 and 3.46 Å", "Cl3": "1 Ce at 2.76 Å, 1 Tl at 3.16 Å and 2 Rb at 3.28 and 3.30 Å"}, "lowest_mixture_of_other_formulas": [{"formula": "Rb2CeCl5", "space_group": "Pnma", "share_of_atoms": 0.8, "formation_energy_eV_per_atom": -2.529, "structure_is_from": "the Materials Project"}, {"formula": "TlCl", "space_group": "Cmcm", "share_of_atoms": 0.2, "formation_energy_eV_per_atom": -1.166, "structure_is_from": "the Materials Project"}], "energy_above_that_mixture_meV_per_atom": 27}, "notes_on_the_results": {"notes": ["Through its 6 Cl, Tl shares corners with 6 Ce. Through its 6 Cl, Ce shares corners with 6 Tl. That count leaves out Rb.", "The magnetic order is undecided, since the lowest states are too close to rank with confidence. The spins lie 7.7 Å or more apart and hardly couple, so they would be paramagnetic at all but the lowest temperatures.", "Occupations of the f shells' natural orbitals, out of 1 for each spin, with U = 1 eV on Ce: Ce, majority 1.00, 0.03 × 3, 0.01 × 3 and minority 0.02 × 3, 0.01 × 3, 0.00.", "The band gap is direct, at the zone-boundary point k = (0.5, 0.5, −0.5). Both edges of the gap belong to the majority spin. The valence bands are as high at Γ, to within 0.01 eV. Here k is in the reciprocal axes of the conventional cell."]}, "run_times": {"relaxation_and_ground_state": ["The learned potential PET-MAD, first guess at the structure, which DFT may not use (20 atoms): 13 s on 4 vCPUs (AMD EPYC).", "r²SCAN+U single point, 10 runs (spin-polarised): from 17 s (20 atoms, 12 k-points, light settings) to 60 s (20 atoms, 18 k-points) on 16 vCPUs (Intel Xeon), summing to 5.0 min.", "r²SCAN+U single point, 4 runs (20 atoms, light settings): from 38 s (8 k-points, spin-polarised) to 81 s (12 k-points, spin-polarised) on 4 vCPUs (Intel Xeon), summing to 4.0 min.", "r²SCAN+U search for the lowest filling of the orbitals, 2 runs (20 atoms, 4 k-points, spin-polarised, light settings): 53 s to 4.2 min each on 4 vCPUs (Intel Xeon).", "r²SCAN+U relaxation, 3 runs (20 atoms, spin-polarised): from 2.5 min (18 k-points, 10 steps) to 5.3 min (60 k-points, 2 steps) on 16 vCPUs, summing to 12 min.", "r²SCAN+U single point with band energies, 3 runs (20 atoms, spin-polarised): from 55 s (12 k-points, bands at 15 k-points) to 2.4 min (60 k-points, bands at 70 k-points) on 16 vCPUs (Intel Xeon), summing to 5.0 min.", "r²SCAN+U+SOC single point with band energies (20 atoms, 12 k-points, bands at 15 k-points): 5.3 min on 16 vCPUs (Intel Xeon).", "Together these used 7.8 vCPU-hours."]}}